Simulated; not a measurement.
{"formula": "Cs2Rb3AgCl6", "space_group": "C2/m", "property": "Bader charges", "method": {"name": "r²SCAN+rVV10, with Bader's analysis of the density", "program": "our DFT code", "known_error": "In our tests on over 100 crystals, our DFT code's and VASP's mean charges of an element differed by 0.01 e in the median, and by about 0.3 e at most, in perchlorates, where our DFT code's match a calculation with all the electrons."}, "notes": ["Sites are numbered by element in the order of the structure's list, and are given only where an element's atoms differ by 0.05 e or more.", "A Bader charge is not an oxidation state: in a salt it's usually smaller, and in an alloy it also counts how the atoms share the space.", "Our own script averages the atoms' charges, and gives any maximum of the density on a bond between two like atoms of a non-metal or metalloid to those atoms.", "The remaining notes are on the crystal's structure and ground state.", "r²SCAN+rVV10 puts Cu's and Ag's filled d levels too high, so such a compound's gap is typically 1 to 2 eV too narrow, and can close."], "structure": {"cell": {"a": 8.131, "b": 13.894, "c": 7.906, "beta": 109.12}, "sites": [["Cs", "4g", 0, 0.1704, 0], ["Rb", "2c", 0, 0, 0.5], ["Rb", "4h", 0, 0.3341, 0.5], ["Ag", "2b", 0, 0.5, 0], ["Cl", "4i", 0.3148, 0, 0.201], ["Cl", "8j", 0.2481, 0.1595, 0.7336]], "relaxed_in": "r²SCAN+rVV10", "starting_structure": "a calculated one from the Alexandria database"}, "values": {"mean_charges_e": {"Cs": 0.85, "Rb": 0.85, "Ag": 0.59, "Cl": -0.81}, "charges_of_unlike_sites_e": {"Cl1": -0.76, "Cl2": -0.83}, "mean_basin_volumes_Å3": {"Cs": 38.8, "Rb": 29.2, "Ag": 24.7, "Cl": 37.3}}, "ground_state": {"method": "r²SCAN+rVV10", "program": "our DFT code", "energy_above_hull_meV_per_atom": 72, "magnetic_order": "none"}, "run_times": {"this_property": ["Our DFT code, r²SCAN+rVV10 single point with Bader charges (12 atoms, 96 k-points): 6 s on 16 vCPUs (AMD EPYC)."]}}